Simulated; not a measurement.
{"formula": "Ag7Al3", "space_group": "C2/m", "property": "Bader charges", "method": {"name": "r²SCAN, with Bader's analysis of the density", "program": "our DFT code", "known_error": "In our tests on over 100 crystals, our DFT code's and VASP's mean charges of an element differed by 0.01 e in the median, and by about 0.3 e at most, in perchlorates, where our DFT code's match a calculation with all the electrons."}, "notes": ["Sites are numbered by element in the order of the structure's list, and are given only where an element's atoms differ by 0.05 e or more.", "A Bader charge is not an oxidation state: in a salt it's usually smaller, and in an alloy it also counts how the atoms share the space.", "Our own script averages the atoms' charges, and gives any maximum of the density on a bond between two like atoms of a non-metal or metalloid to those atoms.", "Electrons between the atoms, as in an electride, count as an atom's unless the density has a maximum there."], "values": {"mean_charges_e": {"Ag": -0.43, "Al": 1.01}, "charges_of_unlike_sites_e": {"Ag1": -0.38, "Ag2": -0.5, "Ag3": -0.5, "Ag4": -0.33}, "mean_basin_volumes_Å3": {"Ag": 18.6, "Al": 11.7}}, "structure": {"cell": {"a": 14.54, "b": 4.104, "c": 5.687, "beta": 103.04}, "sites": [["Ag", "2a", 0, 0, 0], ["Ag", "4i", 0.2025, 0, 0.6116], ["Ag", "4i", 0.3931, 0, 0.1846], ["Ag", "4i", 0.405, 0, 0.6902], ["Al", "2c", 0, 0, 0.5], ["Al", "4i", 0.1986, 0, 0.1098]], "relaxed_in": "r²SCAN", "starting_structure": "a calculated one from the Alexandria database"}, "ground_state": {"method": "r²SCAN", "program": "our DFT code", "energy_above_hull_meV_per_atom": 28, "magnetic_order": "none"}, "run_times": {"this_property": ["Our DFT code, r²SCAN single point with Bader charges (10 atoms, 576 k-points): 14 s on 16 vCPUs (AMD EPYC)."]}}